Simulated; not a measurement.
{"property": "core-level binding energies and their shifts (XPS)", "surface": "bare Ta(110)", "species": "N2O (nitrous oxide), after a reaction on the surface. It is split into N2 (bonded to the surface's Ta) and O (bonded to the surface's Ta). Within the adsorbate 1 N–O bond opened.", "structure_from": "r²SCAN+rVV10 in our DFT code relaxed it, after a search with a learned potential. That search was for the whole adsorbate and met this product on the way, so other products may lie lower, and the barrier to it wasn't calculated. In that functional it lies at -8.48 eV from the clean slab and the free adsorbate.", "series": ["Core levels of the products of the adsorption of oxidants on bare Ta(110), changing the oxidant", "Core levels of the products of the adsorption of N2O on the close-packed faces of bare metals, changing the metal"], "slab": "The slab was cut from the bulk crystal, with 4 atomic layers. The lowest 2 are held at the bulk's places. Here its cell has 64 Ta, 2 N and O in all, on 1.23 nm², which makes 0.81 of the added species per nm².", "definition": "A binding energy is the energy that takes one electron out of that atom's core shell, with the other electrons relaxed and the nuclei held, as in the main line of an X-ray photoelectron spectrum (XPS). It counts from the Fermi level. For a shift from a gas, the clean face's work function is added. A shift is this line less the other, so that a positive one is a higher binding energy. Its initial-state part is the change in the depth of the shell's Kohn–Sham level without a hole, and its final-state part is the rest, which is negative where the hole is better screened. Satellites, multiplets and vibrations are left out.", "method": "Plane-wave PAW DFT in VASP 6.6.1, in r²SCAN, RPBE and PBEsol, all on that one structure, with a cutoff of 450 eV, real-space projectors, Gaussian smearing of 0.15 eV, a shifted 3×3 mesh, and the Coulomb kernel cut off across the vacuum. The PAW files are Ta_pv, N_GW and O. Each energy is the difference of two self-consistent total energies, with and without the hole (ΔSCF). The hole is spherical and has no spin, and the rest of the core is frozen. The runs have no spin. The electron goes to the Fermi level. Our own classical correction, for a charge and its mirror image with the calculated dipole, takes out the repulsion of the hole's periodic images. Charges are Bader's, from critic2, and count the hole's own. They're only a rough guide to a shift, since a hole makes its atom's basin swell, and the border between two atoms of one element moves easily. So a species' gain of Bader electrons overstates what the hole draws from the slab, most of all where its atom is bonded to the surface. A bond here is a distance within about 0.4 Å of the sum of two covalent radii.", "scale": "The calculation gives only differences, so each functional is made to match one measured line of each element, which no shift depends on: O 1s at 539.9 eV in H2O gas (as given by Ozaki et al., 2016); N 1s at 405.52 eV in NH3 gas (as given by Jana and Herbert, 2023); Ta 4f7/2 at 21.6 eV from the Fermi level in tantalum (as given by the X-Ray Data Booklet).", "known_errors": "Our lab check was on faces of metals, clean and with atoms or small molecules. r²SCAN missed 19 measured shifts of the substrate's own top atoms by 0.07 eV on average, or 20% of their mean size (RPBE by 0.06 eV and PBEsol by 0.06 eV), and by 0.1 at most, and had the right sign in 15 of the 15 of 0.2 eV or more. It missed 34 binding energies by 0.20 eV on average, or 0.05% (RPBE by 0.26 eV and PBEsol by 0.27 eV), and by 0.7 at most. In a change of those from one species or surface to another it missed by 0.29 eV, or 23% of the changes' mean size. That met our own marks. On the molecules by which we chose the PAW files, r²SCAN's shifts differed on average from those of all-electron PySCF, whose whole core relaxes, by 0.03 eV for O (2%; 8 molecules; 0.05 eV in the final-state part alone), 0.04 eV for N (1%; 8 molecules; 0.02 eV in the final-state part alone) and 0.19 eV for Ta (6%; 3 molecules; 0.07 eV in the final-state part alone). In tests on Al, Cu or Ru, a line moved by 0.02 eV on average and 0.07 at most with the holes twice as far apart, at the same coverage (6 holes, in PBEsol); by 0.01 eV on average and 0.02 at most with a finer k-mesh (6 holes, in PBEsol); by 0.04 eV on average and 0.14 at most with a cutoff of 600 eV and exact projectors (6 holes, in r²SCAN). At the top of a tall species the holes' distance moved one by 0.11 eV. No thicker slab of a metal was tested. No shift of a surface species from a free molecule was checked against measurements, and such a one also has the error of the face's vacuum level. The lines are for this coverage, and include the field of the species in the other cells. In three PBEsol tests outside metals, a quarter of the coverage moved a line by 0.14 to 0.37 eV, or 14 to 27% of the species' change to the vacuum level. A line also depends on its structure: bonds 0.02 Å shorter moved one molecule's Hf 4f by 0.22 eV.", "substrate": {"about": "Its own lines are of a hole in a supercell of 64 atoms of the bulk crystal, at the slab's calculated lattice. The scales' crystals have lattices of their own, so even a pure metal's line can differ a little from the one that sets its scale.", "binding_energy_eV": {"Ta 4f7/2": {"r²SCAN": 21.57, "RPBE": 21.57, "PBEsol": 21.57}}, "clean_face's_work_function_eV": {"r²SCAN": 4.89, "RPBE": 4.66, "PBEsol": 4.88}, "work_function_with_the_species_in_r²SCAN_eV": 4.56}, "lines": [{"line": "O 1s", "atom": "O1", "which_is": "O, bonded to 3 Ta of the surface", "atoms_like_it_with_itself": 1, "bond_lengths_ang": {"surface Ta": [2.02, 2.05, 2.06]}, "height_over_the_clean_face's_outermost_heavy_atom_ang": 1.1, "binding_energy_eV": {"r²SCAN": 530.67, "RPBE": 530.67, "PBEsol": 530.85}, "shifts": [{"from": "free N2O's O bonded to N", "eV": {"r²SCAN": -6.24, "RPBE": -6.31, "PBEsol": -6.09}, "initial-state_part_in_r²SCAN_eV": -1.47, "final-state_part_in_r²SCAN_eV": -4.77}], "in_r²SCAN": {"bader_charge_without_and_with_the_hole_e": [-1.24, -0.81], "species'_gain_of_bader_electrons_with_the_hole": 0.56, "correction_for_the_hole's_images_already_included_eV": 0.0}}, {"line": "N 1s", "atom": "N2", "which_is": "N in N2, bonded to N, and to 3 Ta of the surface", "atoms_like_it_with_itself": 2, "bond_lengths_ang": {"N": [1.38], "surface Ta": [2.11, 2.15, 2.17]}, "height_over_the_clean_face's_outermost_heavy_atom_ang": 1.3, "binding_energy_eV": {"r²SCAN": 398.08, "RPBE": 398.11, "PBEsol": 398.32}, "shifts": [{"from": "free N2O's N bonded to N", "eV": {"r²SCAN": -5.55, "RPBE": -5.5, "PBEsol": -5.27}, "initial-state_part_in_r²SCAN_eV": -0.42, "final-state_part_in_r²SCAN_eV": -5.13}], "in_r²SCAN": {"bader_charge_without_and_with_the_hole_e": [-0.93, -0.91], "species'_gain_of_bader_electrons_with_the_hole": 0.81, "range_of_the_like_atoms'_initial-state_shifts_from_this_one_eV": [0.0, 0.08], "correction_for_the_hole's_images_already_included_eV": 0.0}}, {"line": "Ta 4f7/2", "atom": "Ta3", "which_is": "surface Ta bonded to 10 Ta, and to 2 N of the species", "atoms_like_it_with_itself": 2, "bond_lengths_ang": {"Ta": "2.74 to 3.30", "species N": [2.13, 2.17]}, "height_over_the_clean_face's_outermost_heavy_atom_ang": -0.1, "binding_energy_eV": {"r²SCAN": 22.2, "RPBE": 22.11, "PBEsol": 22.1}, "shifts": [{"from": "the substrate's own line", "eV": {"r²SCAN": 0.63, "RPBE": 0.55, "PBEsol": 0.54}, "initial-state_part_in_r²SCAN_eV": 0.65, "final-state_part_in_r²SCAN_eV": -0.02}], "in_r²SCAN": {"bader_charge_without_and_with_the_hole_e": [0.5, -0.18], "correction_for_the_hole's_images_already_included_eV": 0.0}}, {"line": "Ta 4f7/2", "atom": "Ta4", "which_is": "surface Ta bonded to 10 Ta, and to O of the species", "atoms_like_it_with_itself": 3, "bond_lengths_ang": {"Ta": "2.78 to 3.50", "species O": [2.06]}, "height_over_the_clean_face's_outermost_heavy_atom_ang": 0.1, "binding_energy_eV": {"r²SCAN": 22.36, "RPBE": 22.27, "PBEsol": 22.26}, "shifts": [{"from": "the substrate's own line", "eV": {"r²SCAN": 0.79, "RPBE": 0.7, "PBEsol": 0.69}, "initial-state_part_in_r²SCAN_eV": 0.83, "final-state_part_in_r²SCAN_eV": -0.04}], "in_r²SCAN": {"bader_charge_without_and_with_the_hole_e": [0.3, -0.38], "range_of_the_like_atoms'_initial-state_shifts_from_this_one_eV": [-0.11, 0.01], "correction_for_the_hole's_images_already_included_eV": 0.0}}, {"line": "Ta 4f7/2", "atom": "Ta5", "which_is": "surface Ta bonded to 10 Ta, and to N of the species", "atoms_like_it_with_itself": 2, "bond_lengths_ang": {"Ta": "2.81 to 3.41", "species N": [2.11]}, "height_over_the_clean_face's_outermost_heavy_atom_ang": 0.2, "binding_energy_eV": {"r²SCAN": 22.49, "RPBE": 22.39, "PBEsol": 22.39}, "shifts": [{"from": "the substrate's own line", "eV": {"r²SCAN": 0.92, "RPBE": 0.83, "PBEsol": 0.82}, "initial-state_part_in_r²SCAN_eV": 0.97, "final-state_part_in_r²SCAN_eV": -0.05}], "in_r²SCAN": {"bader_charge_without_and_with_the_hole_e": [0.36, -0.32], "correction_for_the_hole's_images_already_included_eV": 0.0}}], "agreement_of_the_functionals": {"shifts_whose_sign_they_agree_on": 5, "shifts_whose_sign_they_disagree_on": 0, "their_mean_span": "0.16 eV, or 6% of the shifts' mean size"}, "clean_face's_top_atoms'_binding_energies_in_r²SCAN_eV": ["Ta bonded to 10 Ta, 0.0 Å deep: 21.91", "Ta bonded to 14 Ta, 2.2 Å deep: 21.58"], "structure": {"about": "In Å, with z along the outward normal. The atoms with lines are numbered, and the rest of the species and the slab's nearest atoms follow.", "cell_ang": [[11.41, 0.0, 0.0], [-3.803, 10.757, 0.0], [0.0, 0.0, 19.0]], "atoms": ["O1 0.00 0.00 0.00", "N2 3.97 -2.62 0.15", "Ta3 2.48 -1.81 -1.20", "Ta4 -1.47 0.98 -1.05", "Ta5 3.61 -4.38 -0.96", "N 4.04 -1.24 0.13", "Ta 1.48 0.90 -1.05", "Ta -0.32 -1.75 -1.02", "Ta 4.38 0.53 -0.93", "Ta 5.62 -2.07 -1.12", "Ta 3.54 -0.54 -3.39", "Ta 1.61 -3.25 -3.39", "Ta -4.25 0.77 -1.12", "Ta -2.19 3.66 -1.10", "Ta 4.49 -3.25 -3.38", "Ta -0.29 2.17 -3.33", "Ta -2.18 -0.51 -3.35", "Ta 6.52 -4.74 -1.12", "Ta 4.48 -7.18 -1.13", "Ta 0.68 -4.52 -1.11", "Ta 2.61 -5.88 -3.33", "Ta -3.13 2.17 -3.33", "Ta 0.66 -0.53 -3.38", "Ta -3.01 -1.91 -1.12", "Ta 5.46 -5.94 -3.37"]}, "run_times": ["the ground state of a slab in VASP, in PBEsol and then RPBE and then r²SCAN (67 atoms): 1,115 s on 16 vCPUs (AMD EPYC).", "a core hole of a slab in VASP, in PBEsol and then RPBE and then r²SCAN, 5 runs (67 atoms): 1,526 to 2,290 s each on 16 vCPUs (AMD EPYC, Intel Xeon)."]}